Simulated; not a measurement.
{"formula": "AgCu2SbSe4", "space_group": "I-42m", "property": "lattice thermal conductivity", "of": {"temperature_K": 600}, "method": {"name": "the phonons' Boltzmann equation with three-phonon, four-phonon and isotope scattering but none by electrons, and wave-like tunnelling between branches, on forces from r²SCAN", "program": "The DFT code, phono3py 4.13 and FourPhonon 1.3, with our own scripts for the force constants", "known_error": "In our tests near 300 K, some in PBEsol, crystals that were too anharmonic for this method or had imaginary modes came out at 0.3 to 4 times the measured value."}, "notes": ["Ag and Cu are ordered here on sites with like surroundings, over which a real sample may mix them at random. The conductivity is the ordered model's. Scattering by disorder is left out, so the disordered alloy's may be several times lower, above all where it mixes unlike masses.", "In r²SCAN the crystal has no gap, or one of under 0.1 eV. Heat that electrons carry, which is most of a good metal's, is left out, and so is their scattering of phonons. In our test, InAs, InSb and black phosphorus, whose calculated gaps are under 0.1 eV, came within 13% of their measured conductivities. Cu, TiC and θ-TaN came within 15% of the lattice's part in published calculations that have that scattering, but W was 4 times as high. Al was about 2 to 3.5 times as high as published even without it. TiN, HfN, TaC and NbC, which were checked for their high values, were 4 to 9 times as high as published lattice parts.", "The supercells' electrons are smeared by 0.2 eV, which weakens any anomaly that comes from the Fermi surface.", "Wavevectors q are in the reciprocal axes of the conventional cell.", "The values leave out spin–orbit coupling.", "The remaining notes are on the crystal's structure and ground state.", "r²SCAN puts Cu's and Ag's filled d levels too high, so such a compound's gap is typically 0.6 to 1.1 eV too narrow, and can close."], "caution": "Some of these results are doubtful; see the notes after them.", "values": {"conductivity_W_per_m_K": null}, "structure": {"cell": {"a": 5.849, "c": 11.297}, "sites": [["Ag", "2a", 0, 0, 0], ["Cu", "4d", 0, 0.5, 0.25], ["Sb", "2b", 0, 0, 0.5], ["Se", "8i", 0.245, 0.245, 0.3594]], "relaxed_in": "r²SCAN", "starting_structure": "a calculated one from the Alexandria database"}, "ground_state": {"method": "r²SCAN", "program": "dft", "energy_above_hull_meV_per_atom": 15, "magnetic_order": "none"}, "notes_on_the_results": {"notes": ["The conductivity isn't settled, since in displacements as large as thermal motion's at 600 K the cubic forces are 37.4% of the harmonic ones, and we trust force constants of the lattice at rest only up to 30%. The fitted force constants give no imaginary phonon.", "Its phonons' widths are on average 16.6% of their frequencies, counting none as over 100%, where we trust this perturbation theory only up to 8%. Without four-phonon scattering, whose calculated rates are unsure once they are so high, the mean width would be 10.7%. The solution itself came to 0.60 W/(m K), as a mean over directions. That and the figures below may be far off, and count as no values. In our tests, crystals that were too anharmonic mostly came out at 0.4 to 0.9 times their measured conductivities, but CuI at 4 times. The force constants were fitted to the forces in 140 randomly displaced supercells, without the long-range forces of Born charges, which need a gap.", "By direction, the solution came to 0.65 W/(m K) in the plane of a and b, and 0.51 along c.", "The heat capacity is 1.70 MJ/(m³ K). In displacements as large as classical thermal motion's, the cubic forces are 37% of the harmonic ones. The strongest bonds set that figure, which says little of a loosely held atom. Over all the modes, most of which carry little heat, the phonons' widths are on average 16.6% of their frequencies, and would be 10.7% without four-phonon scattering. Four-phonon collisions make 41% of the scattering of those that carry the heat.", "Half of the heat is carried by phonons below 22 cm⁻¹, and nine tenths below 83, in a spectrum that reaches 221 and whose widest gap runs from 190 to 209. Half is carried by free paths of over 9.5 nm, in modes that hold 0.55% of the heat capacity. Half is carried by phonons that are faster than 1.6 km/s, and half by those that live longer than 5.5 ps. These medians follow whichever modes still carry the heat, so more scattering can raise them.", "By frequency, in steps of 10 cm⁻¹ from zero, the shares of the heat are 3, 38, 19, 7, 8, 7, 3, 3, 4 and 3%, with 4% above 100. By branch, counted from the lowest at each wavevector, the first 6 carry 32, 26, 8, 5, 8 and 3%, and the other 18 together 19%.", "These are the 8 modes with the largest shares of the heat on this mesh of 1,210 wavevectors, each with its number of equivalent wavevectors, its frequency, speed and lifetime, and their joint share: branch 2 at q = (1/11, 0, 0), ×4, 11 cm⁻¹, 2.1 km/s, 54 ps, 7.0%; branch 1 at q = (1/11, 0, 1/5), ×8, 11 cm⁻¹, 1.4 km/s, 49 ps, 5.0%; branch 1 at q = (1/11, 0, 0), ×4, 10 cm⁻¹, 1.9 km/s, 40 ps, 4.3%; branch 3 at q = (0, 0, 1/5), ×2, 21 cm⁻¹, 3.5 km/s, 16 ps, 3.4%; branch 2 at q = (1/11, 1/11, 1/5), ×8, 15 cm⁻¹, 1.5 km/s, 31 ps, 3.2%; branch 1 at q = (1/11, 1/11, 0), ×4, 10 cm⁻¹, 1.3 km/s, 56 ps, 2.5%; branch 2 at q = (1/11, 0, 1/5), ×8, 16 cm⁻¹, 1.9 km/s, 12 ps, 2.4%; branch 1 at q = (2/11, 1/11, 1/5), ×16, 20 cm⁻¹, 1.5 km/s, 13 ps, 2.4%. The modes nearest Γ also stand for the longer waves that the mesh misses, so their shares, and those of the lowest frequencies, depend on the mesh. The four-phonon rates are sampled at random, so the lifetime and share of a mode that is scattered mostly that way can be far off.", "It would be 69% higher without four-phonon scattering, the same with one isotope of each element, and the same by relaxation times, which treat every collision as resisting the flow. Tunnelling between modes gives 30% of it, or 0.18 W/(m K), which is left out of the shares of the heat above. Our own correction for the longest sound waves, which phono3py's mesh samples poorly, gives 10% of the conductivity. In grains of 100 nm, whose walls scatter every phonon, it is 0.52 W/(m K), or 87% as much. Of the heat in those grains, tunnelling aside, half is carried below 30 cm⁻¹ and nine tenths below 85, and the lowest three branches carry 59%. With the bulk crystal's tunnelling, the conductivity within such a grain is 0.56 W/(m K) along a, 0.56 along b and 0.43 along c. Tunnelling isn't calculated again for the mean values without four-phonon scattering, with one isotope of each element and in grains, but is held at 0.18 W/(m K).", "By the fitted force constants, the lowest optical mode at Γ is 33 cm⁻¹, moving the atoms mostly perpendicular to c, with 42% of its kinetic energy on Ag, 33% on Se and 25% on Cu; and the lowest mode of the waves that double the cell, at the zone-boundary point q = (0, 0, 1), is 33 cm⁻¹, moving the atoms mostly perpendicular to c, with 46% of its kinetic energy on Se, 40% on Cu and 10% on Ag. Under 40 cm⁻¹ the fit can be off by tens of cm⁻¹, and can hide a weak instability.", "At 600 K its phonons are strongly damped. Heat then also shifts their frequencies, which is left out, and can change the value by a third or more.", "A separate calculation of its harmonic spectrum, by frozen waves, found no imaginary mode at its own wavevectors."]}, "run_times": {"this_property": ["Drawing of randomly displaced supercells: 1 s on 4 vCPUs (AMD EPYC).", "r²SCAN single point, 144 runs: from 14 s (24 atoms, 40 k-points) to 86 s (40 atoms, 60 k-points) on 16 vCPUs, summing to 74 min.", "phono3py and FourPhonon, phonon Boltzmann transport with three-phonon scattering and randomly sampled four-phonon processes, after a fit of force constants to given forces (8 atoms, 1,210 three-phonon q-points): 2.6 min on 16 vCPUs (AMD EPYC).", "Together these used 20 vCPU-hours."]}}